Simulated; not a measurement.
{"formula": "MgZrSe3", "space_group": "P2_1/m", "property": "orbital make-up of the electronic states", "method": {"name": "r²SCAN+rVV10, with Löwdin's projections of the states", "program": "our DFT code", "known_error": "In our tests on 61 crystals, our DFT code and VASP agreed within 0.05 eV on a centre and 1 point on a share nine times in ten, but another choice of orbitals often changes a share by 10 to 60% of itself, and typically moves a centre by 0.1 eV, or by 0.3 for an early metal's d and 0.7 for a metal's p."}, "notes": ["Our DFT code projects the states on free atoms' orbitals, made orthogonal by Löwdin's method, and our own script averages over energy, so counts and shares are approximate.", "A shell's centre is the mean energy of the middle 80% of its filled states, over all its element's atoms, and its marks are the means around their 10% and 90% points. Its count includes its share of the bonds, so a formally empty shell has one too.", "Energies are from the valence-band top, and states are counted down to −17 eV. A shell may have gaps between its marks, so its centre is a mean and needn't be a level. Weight in a distant band can pull a mark far out, and the centre too.", "The shares of the highest filled and the lowest empty state are means over any states that are degenerate with them. Those within 0.3 eV can differ, since a flatter band nearby can outweigh that state.", "The rest of the states lies in shells that aren't named, such as most elements' outer s, or in no orbital, as between the atoms. Most metals' empty p shells aren't projected on, so their neighbours' counts and shares take in part of that weight.", "These states are calculated without spin–orbit coupling, which would split Se 4p."], "caution": "The crystal's structure or ground state is in some doubt; see the notes after the results.", "structure": {"cell": {"a": 6.796, "b": 3.845, "c": 9.387, "beta": 101.65}, "sites": [["Mg", "2e", 0.2168, 0.25, 0.47], ["Zr", "2e", 0.3483, 0.25, 0.8364], ["Se", "2e", -0.0132, 0.25, 0.678], ["Se", "2e", 0.5392, 0.25, 0.3425], ["Se", "2e", 0.7358, 0.25, -0.01]], "relaxed_in": "r²SCAN+rVV10", "starting_structure": "a calculated one from the Alexandria database"}, "values": {"filled_shells": {"Zr 4d": {"electrons_per_atom": 2.7, "centre_eV": null, "lower_mark_eV": null, "upper_mark_eV": -1.3}, "Se 4p": {"electrons_per_atom": 4.8, "centre_eV": -2.36, "lower_mark_eV": -4.1, "upper_mark_eV": -0.8}}, "shares_within_0.3_eV_of_the_valence_band_top_percent": {"Se 4p": 93, "Zr 4d": 5, "the rest": 2}, "shares_within_0.3_eV_of_the_conduction_band_bottom_percent": {"Zr 4d": 74, "Se 4p": 18, "the rest": 8}, "shares_of_the_highest_filled_state_percent": {"Se 4p": 97, "Zr 4d": 1, "the rest": 2}, "shares_of_the_lowest_empty_state_percent": {"Zr 4d": 71, "Se 4p": 18, "the rest": 11}}, "ground_state": {"method": "r²SCAN+rVV10", "program": "our DFT code", "energy_above_hull_meV_per_atom": 50, "magnetic_order": "none"}, "notes_on_the_results": {"notes": ["Part of Zr 4d lies far down, among the s bands, which pull its lower mark down to −9.0 eV, and can pull its centre too, which comes out at −3.07 eV, so neither is given as a value.", "The remaining notes are on the crystal's structure and ground state.", "The crystal's relaxation moved far from the starting structure.", "At its size, the gap in r²SCAN+rVV10 is typically 20 to 40% too narrow, by our tests, and can be under half the real one."]}, "run_times": {"this_property": ["Our DFT code, r²SCAN+rVV10 single point with density of states (10 atoms, 160 k-points, 810-point k-mesh for the density of states): 31 s on 16 vCPUs (AMD EPYC)."]}}